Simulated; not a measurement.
{"formula": "C13H19Cl2NO", "space_group": "P-1", "property": "spin–orbit splittings at the band edges", "method": {"name": "r²SCAN with spin–orbit coupling", "program": "dft", "known_error": "In our tests on 11 semiconductors with no atom heavier than tellurium, r²SCAN's split-off energies were typically 5% under the measured ones (in Carrier and Wei, arXiv:cond-mat/0403409), while its gaps are usually too narrow, and its spin splittings have had only one test against measurement (Sakano et al., arXiv:1205.3005)."}, "notes": ["The bands, and so the gap, were made self-consistent with spin–orbit coupling, with no atom moved.", "The crystal has an inversion, which with time reversal keeps every level twofold, so no band's spins are split.", "Coordinates of k are in the reciprocal axes of the conventional cell.", "The remaining notes are on the crystal's structure and ground state.", "In a crystal of molecules, the gap in r²SCAN+rVV10 was typically 35 to 45% narrower than by G₀W₀ in our tests."], "values": {"r²SCAN_gap_without_the_coupling_eV": 2.97, "r²SCAN_gap_with_the_coupling_eV": 2.96, "valence_top_at": "zone-boundary point k = (0.5, 0.5, 0.5)", "conduction_bottom_at": "zone-boundary point k = (0.5, 0, 0)", "valence_spin_splitting_meV": 0, "valence_spin_splitting_coefficient_α_eV_Å": 0, "conduction_spin_splitting_meV": 0, "conduction_spin_splitting_coefficient_α_eV_Å": 0}, "structure": {"cell": {"a": 7.624, "b": 7.918, "c": 11.505, "alpha": 81.37, "beta": 77.85, "gamma": 89.48}, "sites": [["C", "2i", 0.0229, 0.0231, 0.2491], ["C", "2i", 0.0827, 0.1995, 0.5377], ["C", "2i", 0.0963, 0.8072, 0.4012], ["C", "2i", 0.1368, 0.3858, 0.8137], ["C", "2i", 0.1482, 0.92, 0.2949], ["C", "2i", 0.1565, 0.9856, 0.6899], ["C", "2i", 0.2098, 0.0974, 0.5814], ["C", "2i", 0.2347, 0.7483, 0.85], ["C", "2i", 0.2536, 0.832, 0.9586], ["C", "2i", 0.2947, 0.8802, 0.7371], ["C", "2i", 0.3218, 0.469, 0.7639], ["C", "2i", 0.3372, 0.5566, 0.6351], ["C", "2i", 0.468, 0.3375, 0.7717], ["H", "2i", 0.0283, 0.4755, 0.8087], ["H", "2i", 0.0695, 0.1123, 0.1676], ["H", "2i", 0.1198, 0.2869, 0.7604], ["H", "2i", 0.0972, 0.7023, 0.8601], ["H", "2i", 0.1252, 0.3269, 0.9071], ["H", "2i", 0.1927, 0.7255, 0.4373], ["H", "2i", 0.1691, 0.9437, 0.9641], ["H", "2i", 0.2136, 0.7412, 0.0413], ["H", "2i", 0.2302, 0.6478, 0.628], ["H", "2i", 0.2877, 0.9305, 0.2486], ["H", "2i", 0.3479, 0.101, 0.5322], ["H", "2i", 0.3209, 0.4593, 0.5801], ["H", "2i", 0.3331, 0.528, 0.932], ["H", "2i", 0.3931, 0.8727, 0.9493], ["H", "2i", 0.3984, 0.6028, 0.259], ["H", "2i", 0.4536, 0.2415, 0.7152], ["H", "2i", 0.4557, 0.2743, 0.8643], ["H", "2i", 0.467, 0.6218, 0.5992], ["H", "2i", 0.4857, 0.6382, 0.8249], ["O", "2i", 0.4544, 0.9002, 0.6923], ["N", "2i", 0.3523, 0.5975, 0.8444], ["Cl", "2i", 0.1454, 0.336, 0.4025], ["Cl", "2i", 0.2708, 0.3716, 0.0943]], "relaxed_in": "r²SCAN+rVV10", "starting_structure": "a measured one from the Crystallography Open Database"}, "ground_state": {"method": "r²SCAN+rVV10", "program": "dft", "energy_above_hull_meV_per_atom": 141, "magnetic_order": "none"}, "notes_on_the_results": {"notes": ["Without the coupling, neither edge is a threefold level that lies clear of the other bands, so no split-off energy is given.", "The remaining notes are on the crystal's structure and ground state.", "Its volume ends 8% smaller than in the measured structure from which it began. The calculation leaves out thermal and zero-point expansion."]}, "run_times": {"this_property": ["r²SCAN single point, 2 runs (72 atoms): 9 s (18 k-points) and 25 s (72 k-points) on 16 vCPUs (Intel Xeon).", "r²SCAN single point with band energies, 3 runs (72 atoms, 18 k-points): from 9 s (bands at 15 k-points) to 42 s (bands at 46 k-points) on 16 vCPUs, summing to 80 s.", "r²SCAN+SOC single point with band energies (72 atoms, 18 k-points, with a search for the band edges over many further k-points): 26 s on 16 vCPUs (AMD EPYC).", "Together these used 37 vCPU-minutes."]}}